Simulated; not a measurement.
{"material": "amorphous C₅₇Si₂₇H₁₆ at 2.452 g/cm³", "family": "covalent amorphous films", "design": {"base": "C", "second": "Si", "second_percent": 27, "third": "H", "third_percent": 16, "fourth": null, "fourth_percent": 0, "packing": 94}, "nominal_atomic_percent": {"C": 57.0, "H": 16.0, "Si": 27.0}, "method": "One cell of this glass, which learned potentials quenched from the melt and DFT then relaxed. One cell's values scatter about the glass's. Springs hindered gas molecules from forming while it was hot, and where there is Si they also hinder any O from bonding to C or H. The density is an input. So fast a quench leaves far more dangling bonds than a real film has, and the composition may really crystallise or unmix. VASP then calculated the cells in r²SCAN+rVV10 at one k-point, without spin. A cell counts as relaxed if no force is over 0.15 eV/Å. A learned potential proposes how the ions follow a strain or a field, and directions in which it slides are pinned. That can leave one cell's modulus a fifth too high. The moduli are Voigt's averages, an upper bound. Neighbours are counted within 0.4 Å of the sum of their covalent radii but not across four-membered rings, and their means are over the atoms other than hydrogen. The mean bond length averages each kind of bond's median, and leaves out bonds to hydrogen. The formation energy is from the elements' crystals and molecules, whose runs had their own cutoff and k-meshes, with no correction. The electrons' responses are plain r²SCAN's. The spectrum is of independent electrons on a finer mesh, with the empty bands raised by HSE06's shift. The index is at 633 nm, from ε∞ in a finite field, with that spectrum's dispersion. A defect's absorption can pull a cell's index below √ε∞.", "check_against_measurements": {"summary": "Against measurements on deposited films, at their measured densities, this method's mean error, and its root-mean-square error in a change, were: Young's modulus 15% high and 31% (9 cases, and 4 with no value); index 31% high and 76% (10 cases, and 7 with no value); dielectric constant κ 4% low and 23% (13 cases, and 1 with no value). Over amorphous materials of all sorts, they were 1% high and 2% for 50 bond lengths, and 1% high and 13% for 53 coordination numbers. The index did no better than predicting no change. No formation energy or thermal conductivity was compared.", "properties": {"Young's modulus": {"bar": "missed, with an error in a change of 31%, against a bar of 22% and 143% for predicting no change", "least_change_taken_as_resolved": "37%"}, "dielectric constant κ": {"bar": "missed, with an error in a change of 23%, against a bar of 15% and 40% for predicting no change", "least_change_taken_as_resolved": "27%"}, "mean bond length": {"bar": "missed, with an error in a change of 2.7% among films, against a bar of 2% and 22% for predicting no change", "least_change_taken_as_resolved": "4%"}, "mean coordination number": {"bar": "missed, with an error in a change of 13% (15% among films), against a bar of 10% and 69% for predicting no change", "least_change_taken_as_resolved": "17%"}}, "failed": {"refractive index": "an error in a change of 76%, against a bar of 3.5% and 18% for predicting no change"}}, "doubts": ["Its gap in r²SCAN is under 0.25 eV on the spectrum's finer mesh, and defect levels often inflate such a cell's ε∞, which here is 8.8."], "atoms_in_the_cell": {"C": 63, "H": 18, "Si": 30}, "density_g_per_cm3": 2.452, "youngs_modulus_gpa": 219.217, "mean_coordination": 3.785, "mean_bond_length_angstrom": 1.8, "formation_energy_ev_per_atom": 0.356, "pressure_gpa": 0.554, "bulk_modulus_gpa": 132.262, "shear_modulus_gpa": 89.567, "electronic_dielectric_constant": 8.812, "hse06_gap_between_levels_at_gamma_ev": 0.754, "failures": [], "structure_from_the_learned_potential": {"cubic_cell_side_angstrom": 10.308, "positions_angstrom": {"C": [[6.312, 6.163, 0.018], [2.499, 5.912, 6.277], [6.864, 0.835, 1.053], [0.409, 1.009, 9.205], [7.562, 4.62, 7.943], [1.136, 9.67, 0.964], [7.811, 7.359, 5.562], [3.649, 7.348, 2.043], [6.615, 7.731, 2.552], [3.855, 5.788, 2.211], [8.819, 2.047, 5.64], [4.355, 10.258, 9.154], [2.689, 2.384, 9.354], [2.353, 3.804, 8.832], [2.029, 0.228, 0.468], [4.841, 3.744, 6.88], [9.984, 6.323, 7.417], [1.585, 1.552, 10.13], [8.089, 8.188, 2.347], [10.049, 9.131, 5.559], [0.777, 8.251, 5.381], [7.478, 1.517, 5.264], [6.449, 6.654, 5.889], [5.282, 5.211, 2.47], [0.216, 7.728, 3.022], [2.491, 0.19, 7.14], [7.578, 4.166, 4.935], [4.188, 1.022, 1.903], [7.155, 1.341, 3.898], [6.002, 9.72, 6.246], [0.865, 2.494, 0.769], [9.133, 6.161, 10.25], [9.116, 8.033, 3.489], [0.032, 3.396, 8.211], [5.51, 6.437, 4.584], [9.133, 9.327, 4.401], [6.206, 6.248, 3.247], [4.456, 7.489, 4.524], [7.434, 7.884, 8.439], [4.36, 7.572, 7.701], [7.919, 4.265, 2.125], [8.921, 3.644, 5.5], [1.684, 8.234, 8.409], [4.867, 2.382, 7.064], [9.988, 9.69, 0.776], [4.109, 8.076, 0.871], [9.552, 0.513, 10.154], [7.415, 1.397, 8.288], [6.165, 8.89, 3.433], [5.633, 3.355, 10.254], [7.407, 8.675, 9.792], [3.205, 5.193, 0.94], [8.747, 6.841, 4.42], [1.149, 7.835, 3.98], [4.126, 6.273, 8.493], [1.564, 7.262, 9.589], [9.665, 9.628, 6.942], [10.208, 2.041, 8.25], [0.402, 3.661, 0.293], [5.002, 8.817, 4.237], [0.891, 4.172, 9.232], [4.816, 9.71, 5.363], [5.319, 3.693, 2.945]], "H": [[9.371, 1.383, 0.484], [4.556, 0.601, 2.843], [3.254, 1.528, 2.153], [1.16, 7.743, 0.167], [5.091, 5.95, 8.917], [4.985, 5.489, 4.76], [0.53, 2.104, 1.724], [1.508, 8.827, 1.532], [2.139, 5.033, 1.133], [9.658, 6.419, 4.843], [9.367, 10.218, 3.814], [9.578, 1.65, 4.956], [9.564, 9.922, 1.762], [3.236, 5.508, 3.072], [5.405, 10.012, 9.026], [9.749, 3.813, 4.803], [2.108, 5.453, 5.367], [4.451, 3.343, 3.506]], "Si": [[6.507, 4.772, 6.4], [7.594, 6.122, 9.124], [0.916, 9.9, 8.001], [3.784, 10.016, 0.596], [7.008, 3.141, 3.456], [3.548, 7.428, 6.064], [6.339, 1.203, 6.761], [3.338, 9.047, 8.138], [2.975, 9.75, 5.535], [3.363, 4.818, 7.56], [8.87, 8.013, 0.679], [9.284, 4.53, 7.149], [0.294, 5.988, 9.185], [1.208, 7.154, 6.836], [6.319, 4.761, 1.038], [7.268, 3.189, 9.165], [8.986, 1.137, 7.238], [3.786, 3.714, 10.211], [8.995, 4.393, 0.658], [2.938, 8.155, 3.56], [3.254, 6.677, 10.068], [7.83, 5.457, 3.592], [7.672, 0.26, 9.822], [8.793, 7.836, 7.192], [3.62, 1.364, 8.124], [7.351, 9.116, 5.001], [6.039, 7.97, 7.209], [7.113, 0.006, 2.608], [5.582, 2.096, 1.322], [6.066, 7.782, 0.667]]}}, "structure_relaxed_by_dft": {"cubic_cell_side_angstrom": 10.308, "positions_angstrom": {"C": [[6.338, 6.169, 10.294], [2.486, 5.921, 6.278], [6.885, 0.877, 1.087], [0.409, 1.022, 9.199], [7.579, 4.631, 7.934], [1.136, 9.659, 0.942], [7.812, 7.354, 5.556], [3.672, 7.349, 2.063], [6.585, 7.704, 2.558], [3.844, 5.757, 2.207], [8.79, 2.119, 5.607], [4.358, 10.276, 9.176], [2.69, 2.371, 9.381], [2.37, 3.81, 8.839], [2.03, 0.234, 0.475], [4.829, 3.76, 6.877], [9.981, 6.342, 7.418], [1.581, 1.544, 10.13], [8.065, 8.252, 2.362], [10.059, 9.169, 5.531], [0.762, 8.239, 5.349], [7.415, 1.523, 5.287], [6.446, 6.642, 5.887], [5.295, 5.191, 2.46], [0.186, 7.724, 2.962], [2.493, 0.193, 7.132], [7.572, 4.189, 4.931], [4.196, 1.006, 1.938], [7.146, 1.352, 3.919], [5.992, 9.707, 6.269], [0.87, 2.493, 0.773], [9.132, 6.169, 10.249], [9.118, 8.052, 3.487], [0.069, 3.408, 8.18], [5.514, 6.406, 4.588], [9.133, 9.337, 4.376], [6.199, 6.236, 3.246], [4.447, 7.45, 4.54], [7.441, 7.909, 8.435], [4.35, 7.605, 7.723], [7.936, 4.289, 2.122], [8.931, 3.679, 5.49], [1.67, 8.247, 8.407], [4.853, 2.387, 7.062], [9.992, 9.687, 0.766], [4.056, 8.062, 0.884], [9.548, 0.522, 10.148], [7.429, 1.415, 8.303], [6.121, 8.848, 3.427], [5.642, 3.362, 10.25], [7.421, 8.683, 9.803], [3.193, 5.184, 0.938], [8.76, 6.854, 4.42], [1.114, 7.804, 3.96], [4.121, 6.276, 8.487], [1.566, 7.273, 9.588], [9.665, 9.647, 6.914], [10.222, 2.055, 8.231], [0.401, 3.659, 0.291], [5.035, 8.773, 4.286], [0.895, 4.172, 9.228], [4.829, 9.667, 5.405], [5.349, 3.615, 2.916]], "H": [[9.384, 1.391, 0.488], [4.631, 0.613, 2.866], [3.248, 1.479, 2.218], [1.158, 7.743, 0.175], [5.099, 5.92, 8.885], [4.992, 5.448, 4.754], [0.543, 2.105, 1.74], [1.494, 8.794, 1.49], [2.128, 4.999, 1.13], [9.681, 6.447, 4.842], [9.326, 10.232, 3.769], [9.495, 1.69, 4.885], [9.568, 9.916, 1.755], [3.232, 5.483, 3.082], [5.401, 9.994, 9.027], [9.757, 3.871, 4.784], [2.105, 5.503, 5.338], [4.545, 3.272, 3.578]], "Si": [[6.508, 4.769, 6.404], [7.621, 6.13, 9.098], [0.906, 9.91, 7.997], [3.787, 10.028, 0.626], [7.085, 3.161, 3.436], [3.549, 7.412, 6.08], [6.324, 1.194, 6.819], [3.332, 9.07, 8.176], [2.983, 9.754, 5.516], [3.345, 4.811, 7.557], [8.901, 7.994, 0.689], [9.3, 4.544, 7.138], [0.293, 6.003, 9.183], [1.189, 7.163, 6.835], [6.318, 4.772, 1.017], [7.292, 3.208, 9.176], [8.985, 1.163, 7.218], [3.774, 3.701, 10.193], [9.004, 4.388, 0.656], [2.89, 8.086, 3.588], [3.241, 6.65, 10.059], [7.841, 5.48, 3.59], [7.678, 0.278, 9.831], [8.801, 7.845, 7.186], [3.61, 1.376, 8.126], [7.353, 9.096, 5.019], [6.035, 7.942, 7.223], [7.125, 10.257, 2.586], [5.553, 2.144, 1.367], [6.084, 7.764, 0.662]]}}, "run_times": ["melt and quenches on learned NEPs in LAMMPS, and an anneal on PET-MAD-S 1.6, 6 runs (111 to 114 atoms): 7,466 to 10,646 s each on 4 vCPUs (AMD EPYC).", "r²SCAN+rVV10 relaxation in VASP, 6 runs (111 to 114 atoms): 311 to 861 s each on 16 vCPUs (AMD EPYC, Intel Xeon).", "r²SCAN response to a field in VASP, with no result, 2 runs: 60 to 75 s each on 16 vCPUs (AMD EPYC, Intel Xeon).", "r²SCAN+rVV10 elastic constants in VASP, 6 runs (111 to 114 atoms): 592 to 1,262 s each on 16 vCPUs (AMD EPYC, Intel Xeon).", "HSE06 levels in VASP, 4 runs (111 to 114 atoms): 69 to 834 s each on 16 vCPUs (AMD EPYC, Intel Xeon).", "r²SCAN optical spectrum in VASP, 4 runs (111 to 114 atoms): 361 to 676 s each on 16 vCPUs (AMD EPYC, Intel Xeon).", "r²SCAN response to a field in VASP, 2 runs (111 to 112 atoms): 955 to 1,531 s each on 16 vCPUs (Intel Xeon).", "a step, with no result: 8,208 s on 16 vCPUs (AMD EPYC).", "r²SCAN+rVV10 force constants in VASP, 2 runs (111 to 112 atoms): 818 to 976 s each on 16 vCPUs (AMD EPYC)."]}